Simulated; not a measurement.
{"formula": "UB4", "space_group": "P4/mbm", "property": "relaxed structure and ground state", "method": {"name": "revPBE", "program": "dft", "in_general": "The crystal is relaxed with density functional theory in a plane-wave PAW code, using revPBE, a GGA functional, with spin. DFT starts from a learned potential's guess (PET-MAD or PET-OMat) where that lies near the starting structure, and from the starting structure too where the guess goes far. A few collinear magnetic orders are tried wherever a moment survives, and the relaxation keeps the starting symmetry unless such an order lowers it. All this is at 0 K, for perfectly ordered crystals, without zero-point energy, spin–orbit coupling, a Hubbard U or long-range dispersion forces.", "caveats": ["The moments on uranium are the spins alone, without the orbital moment, which opposes the spin and is usually as large or larger. The real moments on uranium, and their order, may be quite different, and in many such metals they vanish.", "Spin–orbit coupling, which is left out, splits the 5f bands of uranium, and DFT can miss strong correlation in them, so the real states at the Fermi level may be quite different."]}, "notes": ["The moments on uranium are the spins alone, without the orbital moment, which opposes the spin and is usually as large or larger. The real moments on uranium, and their order, may be quite different, and in many such metals they vanish.", "Uranium has no stable isotope, so this crystal is radioactive."], "caution": "Some of these results are doubtful; see the notes after them.", "values": {"volume_Å3_per_atom": 9.93, "density_g_per_cm3": 9.41, "formation_energy_eV_per_atom": -0.516, "band_gap_eV": 0.0, "magnetic_order": "antiferromagnetic", "net_spin_moment_μB_per_formula_unit": 0.0, "largest_atomic_spin_moment_μB": 1.08}, "structure": {"cell": {"a": 7.066, "c": 3.976}, "sites": [["U", "4g", 0.1897, 0.6897, 0], ["B", "4e", 0, 0, 0.1999], ["B", "4h", 0.413, 0.913, 0.5], ["B", "8j", 0.0386, 0.1789, 0.5]], "relaxed_in": "revPBE", "starting_structure": "a measured one from the Crystallography Open Database", "before_relaxation": {"space_group": "P4/mbm", "cell": {"a": 7.08, "c": 3.978}, "sites": [["U", "4g", 0.19, 0.69, 0], ["B", "4e", 0, 0, 0.213], ["B", "4h", 0.414, 0.914, 0.5], ["B", "8j", 0.042, 0.174, 0.5]]}}, "measured": ["Measured at an unlisted temperature: a = 7.080 Å and c = 3.978 Å (Blum and Bertaut, Acta Crystallographica, 1954; COD 1008113). The relaxed volume is 0.5% smaller. In the measured cell, the relaxed fractional coordinates put every atom within 0.06 Å of its measured place."], "notes_on_the_results": {"notes": ["Relaxed UB₄: space group P4/mbm, 20 atoms in the primitive cell, 9.93 Å³ per atom, 9.41 g/cm³", "Neighbours: U has 18 B at 2.69 to 2.99 Å and 5 U (4 at 3.63 and 1 at 3.79 Å). B1 has 5 B (1 at 1.59 and 4 at 1.76 Å) and 4 U at 2.69 Å. B2 has 3 B (2 at 1.69 and 1 at 1.74 Å) and 6 U (4 at 2.88 and 2 at 2.99 Å). B3 has 5 B (1 at 1.69, 2 at 1.76 and 2 at 1.83 Å) and 4 U (2 at 2.72 and 2 at 2.76 Å).", "Formation energy: −0.516 eV per atom, from α-U (space group Cmcm) and α-rhombohedral B (space group R-3m).", "Magnetism: antiferromagnetic, with no net moment. Spins are opposed in half of the U–U pairs at 3.63 Å and in none at 3.79 Å. The spins form alternating (110) layers, 1.2 to 1.9 Å apart. The moments within atomic spheres, whose radii are about 0.4 of each atom's shortest bond and so grow with it, are U ±1.08 and ±1.00 μB. A first search missed these moments, which only some starts reach. DFT often gives such a metal moments that the real one lacks, so these may not be real.", "This is the lowest state found from 13 collinear starts. On the structure relaxed from parallel spins, rougher runs with fewer k-points give the states these energies in meV per U, by the share of U–U pairs that are opposed: this order (half at 3.63 Å, none at 3.80 Å and none at 3.97 Å), −15.7; half at 3.63 Å, all at 3.80 Å and none at 3.97 Å, −9.7; half at 3.63 Å, all at 3.80 Å and all at 3.97 Å, −7.9; all at 3.80 Å and none at 3.97 Å (1.0 μB on only half of the U), −5.3; all at 3.63 Å, none at 3.80 Å and all at 3.97 Å (0.8 μB on U), −3.6; no moments, 0. With each relaxed and with the full k-points, this state lies 18.7 meV per U below the state without moments. The list leaves out further states, from −5.3 up.", "This order shifts atoms by up to 0.01 Å, which is averaged out in the structure above.", "Band gap (revPBE): none, so it is a metal. The density of states at the Fermi level, averaged over about 0.1 eV, is 0.67 per eV per atom. Spin–orbit coupling, which is left out, splits the 5f bands of uranium, and DFT can miss strong correlation in them, so the real states at the Fermi level may be quite different."]}, "run_times": {"this_calculation": ["revPBE single point, 10 runs (20 atoms): from 6 s (160 k-points, light settings) to 1.8 min (160 k-points, spin-polarised, light settings) on 4 vCPUs (Intel Xeon), summing to 6.8 min.", "revPBE single point, 11 runs (spin-polarised): from 10 s (40 atoms, 96 k-points, light settings) to 1.9 min (40 atoms, 224 k-points) on 16 vCPUs, summing to 6.2 min.", "revPBE relaxation, 6 runs (spin-polarised): from 48 s (20 atoms, 192 k-points, 5 steps) to 4.7 min (40 atoms, 108 k-points, 6 steps) on 16 vCPUs, summing to 11 min.", "revPBE single point with band energies (40 atoms, 224 k-points, bands at 138 k-points, spin-polarised): 2.3 min on 16 vCPUs (AMD EPYC).", "Together these used 5.6 vCPU-hours."]}}